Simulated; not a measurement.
{"formula": "Li4CrSbO6", "space_group": "C2", "property": "relaxed structure and formation energy", "method": {"name": "r²SCAN+U (U = 1 eV on Cr)", "program": "dft", "known_error": "On oxides and halides with a U in our tests, it missed measured formation enthalpies by 0.03 eV per atom and volumes by 1% on average. Its competing phases and elements may have used any of our builds. Put on one zero, their energies agreed within 0.13 meV per atom in nine of ten, but about one magnetic run in fifty ended in another state."}, "notes": ["A learned potential took the relaxation's first steps, and DFT finished it. No distortion of lower symmetry was looked for, except any that an order of spins or orbitals brings, so the crystal may be unstable against one.", "The values with spin–orbit coupling rest on a further run, with no atom moved and the spins started along c. All the others leave it out.", "The hull is built from a list of measured and predicted phases of these elements, in the same method. Most of those were relaxed by a learned potential and then loosely by DFT, which in a few left the potential's cell as it was.", "The energies of the metals with a U, and of O₂, F₂ and Cl₂, each have a shift that is fitted to measured formation enthalpies.", "A label such as Li1 counts that element's sites, in the structure's order.", "The formation energy is relative to bcc Li, Cr's fitted energy, rhombohedral Sb and O₂'s fitted energy.", "Our list of phases has no other structure of this formula, so none was compared.", "Its gap is called direct or indirect in the zone of the magnetic cell, which is twice as large as the crystal's primitive cell and folds its bands.", "In our tests on oxides, the gap in r²SCAN with a U missed measured ones by 0.5 eV on average, and was about as often too wide as too narrow.", "r²SCAN+U can choose the wrong magnetic order, or give one to a crystal that really has none."], "values": {"formation_energy_eV_per_atom": -2.215, "energy_above_hull_meV_per_atom": 0, "band_gap_eV": 3.67, "gap_is_direct": false, "least_direct_gap_eV": 3.71, "density_g_per_cm3": 4.5, "volume_Å3_per_atom": 9.15, "magnetic_order": "antiferromagnetic", "kind_of_order_is_decided_in_this_method": true, "net_moment_μB_per_formula_unit": 0.0, "formation_energy_with_spin_orbit_eV_per_atom": -2.212, "band_gap_with_spin_orbit_eV": 3.68, "dimensions_of_bonding": 3, "is_polar": true, "nearest_neighbours_Å": {"Cr–O": 1.99, "Sb–O": 1.99, "Li–O": 2.06}, "neighbours": {"Li1, Li2, Li3 and Li4": "6 O at 2.06 to 2.26 Å [LiO₆ octahedron, angles 83 to 98°]", "Cr": "6 O (2 at 1.99, 2 at 2.00 and 2 at 2.01 Å) [CrO₆ octahedron, angles 84 to 93°]", "Sb": "6 O (4 at 1.99 and 2 at 2.00 Å) [SbO₆ octahedron, angles 85 to 92°]", "O1, O2 and O3": "1 Sb at 1.99 to 2.00 Å, 1 Cr at 1.99 to 2.01 Å and 4 Li at 2.06 to 2.26 Å"}, "shortest_distances_of_other_pairs_Å": {"Li–Li": 2.83, "Li–Cr": 2.91, "Li–Sb": 2.96, "Cr–Sb": 2.96}, "lowest_mixture_of_other_formulas": [{"formula": "Li3SbO4", "space_group": "P2/c", "share_of_atoms": 0.667, "formation_energy_eV_per_atom": -2.096, "structure_is_from": "the Materials Project"}, {"formula": "LiCrO2", "space_group": "R-3m", "share_of_atoms": 0.333, "formation_energy_eV_per_atom": -2.41, "structure_is_from": "the Materials Project"}], "energy_above_that_mixture_meV_per_atom": -14}, "structure": {"cell": {"a": 5.131, "b": 8.875, "c": 5.121, "beta": 109.59}, "sites": [["Li", "2a", 0, 0, 0], ["Li", "2a", 0, 0.3186, 0], ["Li", "2a", 0, 0.6728, 0], ["Li", "2b", 0, 0.1613, 0.5], ["Cr", "2b", 0, 0.8293, 0.5], ["Sb", "2b", 0, 0.4952, 0.5], ["O", "4c", 0.2235, 0.661, 0.7329], ["O", "4c", 0.2455, 0.4857, 0.272], ["O", "4c", 0.2475, 0.8391, 0.2695]], "relaxed_in": "r²SCAN+U (U = 1 eV on Cr)", "before_relaxation": {"source": "a calculated one from the Open Quantum Materials Database", "space_group": "C2", "cell": {"a": 5.142, "b": 8.886, "c": 5.116, "beta": 109.74}, "sites": [["Li", "2a", 0, 0, 0], ["Li", "2a", 0, 0.3179, 0], ["Li", "2a", 0, 0.6701, 0], ["Li", "2b", 0, 0.1615, 0.5], ["Cr", "2b", 0, 0.8291, 0.5], ["Sb", "2b", 0, 0.4949, 0.5], ["O", "4c", 0.2272, 0.6612, 0.7359], ["O", "4c", 0.2455, 0.4868, 0.2681], ["O", "4c", 0.247, 0.8376, 0.2663]]}}, "notes_on_the_results": {"notes": ["Through their 6 O, Li1 to Li3 each share edges with 8 Li, 2 Cr and 2 Sb, and corners with 2 Li (Li–O–Li 172 to 173°), 2 Cr and 2 Sb. Through its 6 O, Li4 shares edges with 6 Li, 3 Cr and 3 Sb, and corners with 6 Li (Li–O–Li 172 to 173°). Through its 6 O, Cr shares edges with 9 Li and 3 Sb, and corners with 6 Li. Through its 6 O, Sb shares edges with 9 Li and 3 Cr, and corners with 6 Li.", "The relaxed crystal is itself among the listed phases, one from OQMD.", "Occupations of the d shells' natural orbitals, out of 1 for each spin, with U = 1 eV on Cr: Cr, majority 0.99 × 3, 0.31 × 2 and minority 0.24 × 2, 0.10, 0.09 × 2."]}, "run_times": {"relaxation_and_ground_state": ["The learned potential PET-OMat, first guess at the structure, which DFT may not use (12 atoms): 10 s on 4 vCPUs (AMD EPYC).", "r²SCAN+U single point, 9 runs: from 9 s (12 atoms, 4×4×4 k-mesh, light settings) to 48 s (12 atoms, 360 k-points, spin-polarised) on 4 vCPUs, summing to 2.6 min.", "r²SCAN+U single point (24 atoms, 180 k-points, spin-polarised): 27 s on 16 vCPUs (Intel Xeon 6975P-C).", "r²SCAN+U relaxation (12 atoms, 84 k-points, spin-polarised, 6 steps): 16 s on 4 vCPUs (Intel Xeon 6975P-C).", "r²SCAN+U single point with band energies, 2 runs (24 atoms, 180 k-points, spin-polarised): 18 s (bands at 16 k-points) and 49 s (bands at 133 k-points) on 16 vCPUs (AMD EPYC).", "r²SCAN+U single point with band energies (24 atoms, 32 k-points, bands at 13 k-points, spin-polarised): 29 s on 4 vCPUs (Intel Xeon 6975P-C).", "r²SCAN+U+SOC single point with band energies (24 atoms, 32 k-points, bands at 13 k-points): 65 s on 4 vCPUs (Intel Xeon 6975P-C).", "Together these used 43 vCPU-minutes."]}}